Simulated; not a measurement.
{"formula": "LiScI4", "space_group": "C2/m", "property": "refractive index and optical absorption", "method": {"name": "r²SCAN+rVV10 by independent particles, moved to HSE06's gap, without excitons, local fields, phonons or spin–orbit coupling", "program": "dft", "known_error": "In our tests on 54 crystals with direct gaps over 1.2 eV, it missed the refractive index measured below the gap by 3% on average, while Abbe numbers were about a quarter too high, and absorption near the edge was often only half the measured."}, "notes": ["Local fields would lower the index and the absorption most for light polarised perpendicular to its layers. In our tests on four layered semiconductors, that index less the one within the layers was 0.2 to 0.6 too high, so a large birefringence may be half the real one, and a small one many times too small or of the wrong sign. If p, d or f levels of I form a band edge, spin–orbit coupling mixes them, which can brighten a weak or forbidden transition, though not one that parity forbids, and can shrink the spread between polarisations.", "The onsets share the error of HSE06's gap. In our tests on 150 semiconductors to which it gave 1 to 4 eV, HSE06 missed the measured gap by 0.3 eV on average, and was up to about 1 eV too narrow in ionic ones.", "The remaining notes are on the crystal's structure and ground state.", "The gap of a halide in r²SCAN+rVV10 is typically 25 to 35% too narrow, by our tests.", "With spin–orbit coupling a gap in r²SCAN+rVV10 is usually too narrow, so it needn't be nearer the real one than the gap without."], "caution": "Some of these results are doubtful; see the notes after them.", "values": {"refractive_index_at_long_wavelengths": 2.18, "electronic_permittivity": 4.74, "refractive_index_at_589_nm": 2.32, "refractive_index_at_589_nm_by_polarisation": {"at 59° from c": 2.23, "along b": 2.32, "at 31° from a": 2.4}, "birefringence_at_long_wavelengths": 0.121, "birefringence_at_589_nm": 0.177, "abbe_number": null, "onset_of_direct_absorption_at_1_per_μm_eV": 2.57, "onset_above_band_gap_eV": 0.03, "onset_of_direct_absorption_at_10_per_μm_eV": 3.41, "direct_absorption_at_589_nm_per_μm": 0, "efficiency_of_an_ideal_solar_cell_0.5_μm_thick_by_direct_absorption_percent": 8.3}, "structure": {"cell": {"a": 15.391, "b": 4.155, "c": 7.219, "beta": 117.82}, "sites": [["Li", "2a", 0, 0, 0], ["Sc", "2d", 0, 0.5, 0.5], ["I", "4i", 0.1257, 0, 0.784], ["I", "4i", 0.3813, 0, 0.7043]], "relaxed_in": "r²SCAN+rVV10", "starting_structure": "a calculated one from the Alexandria database"}, "ground_state": {"method": "r²SCAN+rVV10", "program": "dft", "energy_above_hull_meV_per_atom": 11, "magnetic_order": "none"}, "notes_on_the_results": {"notes": ["Every transition is moved up by 0.72 eV, which makes the least direct gap 2.56 eV, as in HSE06. The band gap in HSE06 is 2.54 eV, and without phonons nothing is absorbed between the two.", "The transition across r²SCAN+rVV10's least direct gap, at Γ, is weak: its Kane energy 2|p|²/m is 0.20 eV, as a mean over polarisations. That is summed over the 2 transitions within about 0.03 eV of the lowest. The first transition at that point whose mean Kane energy is 1 eV or more lies 0.88 eV higher.", "Some polarisation reaches 1 per μm at 2.56 eV, and at 3.42 eV all of them do, a spread of 0.86 eV. The first polarisation lies along b and the last along b, 0° apart. In between, the strongest absorption falls back to 0.91 per μm, at 3.20 eV.", "Up to 10 eV, the mean ε₂, smoothed by 0.1 eV, has peaks of 5.0 at 3.7 eV, 3.9 at 5.8 eV and 7.4 at 8.7 eV.", "The mean index rises by 0.1906 from 656 to 486 nm, for an Abbe number of 6.9, which doesn't count, since the crystal absorbs at or near those wavelengths.", "Sunlight (AM1.5G) offers 5.8 mA/cm² above the band gap of 2.54 eV, of which a film 500 nm thick on a mirror, with no reflection at its front, absorbs 4.0. With only the radiative loss of a perfect absorber with that gap, a film's efficiency would be 8.3%.", "Spin–orbit coupling, which is left out, narrows the least direct gap by 0.36 eV, and may move the onsets by as much. A solar cell's efficiency could be far from this one."]}, "run_times": {"this_property": ["HSE06 single point with band energies (6 atoms, 48 k-points, bands at 3 k-points): 11 s on 16 vCPUs (AMD EPYC).", "r²SCAN+rVV10 single point with independent-particle optics (6 atoms, 80 k-points, 82 bands, k·p interpolation between the k-points): 80 s on 4 vCPUs (Intel Xeon).", "r²SCAN+rVV10 single point with independent-particle optics (6 atoms, 80 k-points, 1 k-point for the optics, 18 empty bands): 19 s on 4 vCPUs (Intel Xeon).", "Together these used 9.5 vCPU-minutes."]}}